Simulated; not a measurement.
{"formula": "KRuIO6", "space_group": "P312", "property": "relaxed structure and formation energy", "method": {"name": "r²SCAN", "program": "dft", "known_error": "On oxides and halides in our tests, it missed measured formation enthalpies by 0.07 eV per atom and volumes by 1% on average. Its competing phases and elements may have used any of our builds. Put on one zero, their energies agreed within 0.13 meV per atom in nine of ten, but about one magnetic run in fifty ended in another state."}, "notes": ["A learned potential took the relaxation's first steps, and DFT finished it. No distortion of lower symmetry was looked for, except any that an order of spins or orbitals brings, so the crystal may be unstable against one.", "The values with spin–orbit coupling rest on a further run, with no atom moved and the spins started along c. All the others leave it out.", "The hull is built from a list of measured and predicted phases of these elements, in the same method. Most of those were relaxed by a learned potential and then loosely by DFT, which in a few left the potential's cell as it was.", "In our tests the cohesive energies of 22 transition metals missed by 0.4 eV per atom on average, and a compound carries its elements' errors in proportion.", "The formation energy is relative to bcc K, hcp Ru, solid I₂ and O₂ molecules.", "Our list of phases has no other structure of this formula, so none was compared.", "The magnetic orders were compared without spin–orbit coupling, which is strong on Ru, and can change which is lowest.", "r²SCAN can choose the wrong magnetic order, or give one to a crystal that really has none."], "caution": "Some of these results are doubtful; see the notes after them.", "structure": {"cell": {"a": 5.208, "c": 5.953}, "sites": [["K", "1a", 0, 0, 0], ["Ru", "1d", "1/3", "2/3", 0.5], ["I", "1f", "2/3", "1/3", 0.5], ["O", "6l", 0.3895, 0.0092, 0.6831]], "relaxed_in": "r²SCAN", "before_relaxation": {"source": "a calculated one from the Alexandria database", "space_group": "P312", "cell": {"a": 5.285, "c": 6.045}, "sites": [["K", "1a", 0, 0, 0], ["Ru", "1d", "1/3", "2/3", 0.5], ["I", "1f", "2/3", "1/3", 0.5], ["O", "6l", 0.3839, 0.0029, 0.6828]]}}, "values": {"formation_energy_eV_per_atom": -0.934, "energy_above_hull_meV_per_atom": 21, "cohesive_energy_eV_per_atom": 3.76, "band_gap_eV": 0.55, "gap_is_direct": false, "least_direct_gap_eV": 0.57, "density_g_per_cm3": 4.31, "volume_Å3_per_atom": 15.54, "magnetic_order": "ferromagnetic", "kind_of_order_is_decided_in_this_method": false, "net_moment_μB_per_formula_unit": 2.0, "formation_energy_with_spin_orbit_eV_per_atom": -0.925, "band_gap_with_spin_orbit_eV": 0.52, "dimensions_of_bonding": 3, "is_polar": false, "nearest_neighbours_Å": {"I–O": 1.92, "Ru–O": 1.98, "K–O": 2.75}, "neighbours": {"K": "6 O at 2.75 Å [KO₆ octahedron, angles 78 to 103°]", "Ru": "6 O at 1.98 Å [RuO₆ octahedron, angles 78 to 99°]", "I": "6 O at 1.92 Å [IO₆ octahedron, angles 81 to 99°]", "O": "1 I at 1.92 Å, 1 Ru at 1.98 Å (I–O–Ru 101°) and 1 K at 2.75 Å"}, "lowest_mixture_of_other_formulas": [{"formula": "KIO3", "space_group": "R3", "share_of_atoms": 0.556, "formation_energy_eV_per_atom": -0.994, "structure_is_from": "the Materials Project"}, {"formula": "Ru2O5", "space_group": "C2/c", "share_of_atoms": 0.389, "formation_energy_eV_per_atom": -1.031, "structure_is_from": "Alexandria"}, {"formula": "O2", "space_group": "C2/m", "share_of_atoms": 0.056, "formation_energy_eV_per_atom": -0.028, "structure_is_from": "the Materials Project"}], "energy_above_that_mixture_meV_per_atom": 21}, "notes_on_the_results": {"notes": ["Another state ties with parallel spins, which are shown by convention.", "Through its 6 O, Ru shares edges with 3 I. Through its 6 O, I shares edges with 3 Ru. That count leaves out K.", "The magnetic order is undecided, since the lowest states are too close to rank with confidence.", "The band gap is indirect, from a point near k = (0.33, 0.33, 0.35) to M. Both edges of the gap belong to the minority spin. The least direct gap within one spin lies at a point near k = (0.33, 0.33, 0.42). Here k is in the reciprocal axes of the conventional cell.", "Without a U, the gap in r²SCAN of a compound with moments on an open d shell can be several times too narrow."]}, "run_times": {"relaxation_and_ground_state": ["The learned potential PET-MAD, first guess at the structure, which DFT may not use (9 atoms): 9 s on 4 vCPUs (AMD EPYC).", "r²SCAN single point, 11 runs: from 10 s (9 atoms, 5×5×5 k-mesh, light settings) to 43 s (9 atoms, 384 k-points, spin-polarised) on 4 vCPUs (Intel Xeon), summing to 4.3 min.", "r²SCAN single point, 5 runs (spin-polarised): from 7 s (18 atoms, 196 k-points) to 30 s (36 atoms, 50 k-points, light settings) on 16 vCPUs, summing to 83 s.", "r²SCAN relaxation (9 atoms, 150 k-points, spin-polarised, 9 steps): 6 s on 16 vCPUs (AMD EPYC).", "r²SCAN single point with band energies, 2 runs (9 atoms, 392 k-points, spin-polarised): 19 s (bands at 42 k-points) and 26 s (bands at 116 k-points) on 16 vCPUs (Intel Xeon).", "r²SCAN single point with band energies, 2 runs (9 atoms, spin-polarised): 25 s (5×5×5 k-mesh, bands at 17 k-points) and 50 s (392 k-points, bands at 24 k-points) on 4 vCPUs (Intel Xeon).", "r²SCAN+SOC single point with band energies (9 atoms, 5×5×5 k-mesh, bands at 17 k-points): 15 s on 16 vCPUs (Intel Xeon).", "Together these used 63 vCPU-minutes."]}}